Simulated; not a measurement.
{"formula": "PuIn", "space_group": "P4/mmm", "property": "orbital make-up of the electronic states", "method": {"name": "r²SCAN, with Löwdin's projections of the states", "program": "our DFT code", "known_error": "In our tests on 61 crystals, our DFT code and VASP agreed within 0.05 eV on a centre and 1 point on a share nine times in ten, but another choice of orbitals often changes a share by 10 to 60% of itself, and typically moves a centre by 0.1 eV, or by 0.3 for an early metal's d and 0.7 for a metal's p."}, "notes": ["Our DFT code projects the states on free atoms' orbitals, made orthogonal by Löwdin's method, and our own script averages over energy, so counts and shares are approximate.", "A shell's centre is the mean energy of the middle 80% of its filled states, over all its element's atoms, and its marks are the means around their 10% and 90% points. Its count includes its share of the bonds, so a formally empty shell has one too.", "Energies are from the Fermi level, and states are counted down to −12 eV, or −17 for Pu 6d, In 5s and In 5p. A shell may have gaps between its marks, so its centre is a mean and needn't be a level. Weight in a distant band can pull a mark far out, and the centre too.", "In reality the 5f states of Pu are much changed by spin–orbit coupling and by correlation, which are left out, so their figures are only a rough guide.", "Densities of states are of both spins, and are converged to about 5%, except beside narrow peaks and in dips. Those at the Fermi level are averaged over about 0.1 eV, so beside a steep edge they take in its tail.", "The rest of the states lies in shells that aren't named, such as most elements' outer s, or in no orbital, as between the atoms. Most metals' empty p shells aren't projected on, so their neighbours' counts and shares take in part of that weight.", "The d shell of Pu is wide enough to take in part of the neighbours' states, so its weight in the filled states and at the Fermi level can be too high.", "These states are calculated without spin–orbit coupling, which would split In 5p.", "The remaining notes are on the crystal's structure and ground state.", "A partly filled 5f shell has several states in r²SCAN, and a calculation can end in one that is up to 0.1 eV per atom above the lowest, with another gap and another ranking of the magnetic orders. In our tests, r²SCAN's volumes for metals with moments on plutonium ran from 6% too small to 10% too large.", "The ground state's moments on plutonium are the spins alone, without the orbital moments that spin–orbit coupling brings. The real moments on plutonium, and their order, may be quite different, and in many such metals they vanish.", "DFT can miss strong correlation in the 5f bands of plutonium, so the real states at the Fermi level may be quite different.", "r²SCAN can give a metal moments that are too large, or that the real one lacks, and can choose the wrong order."], "values": {"filled_shells": {"Pu 6d": {"electrons_per_atom": 2.3, "centre_eV": -2.14, "lower_mark_eV": -5.7, "upper_mark_eV": -0.4}, "Pu 5f": {"electrons_per_atom": 5.4, "centre_eV": -0.85, "lower_mark_eV": -1.5, "upper_mark_eV": -0.2}, "In 5s": {"electrons_per_atom": 1.0, "centre_eV": -5.38, "lower_mark_eV": -7.2, "upper_mark_eV": -2.2}, "In 5p": {"electrons_per_atom": 1.7, "centre_eV": -2.02, "lower_mark_eV": -5.6, "upper_mark_eV": -0.4}}, "states_at_the_fermi_level_per_eV_per_atom": 1.23, "mean_states_per_eV_per_atom_in_ranges_from_the_fermi_level": {"−1.5 to 0 eV": 2.23, "−0.3 to 0 eV": 1.87, "0 to 0.3 eV": 1.24, "0 to 1.5 eV": 0.95}, "shares_at_the_fermi_level_percent": {"Pu 5f": 68, "Pu 6d": 17, "In 5p": 10, "In 5s": 2, "the rest": 2}, "states_at_the_fermi_level_per_eV_per_atom_of_its_element": {"Pu 6d": 0.43, "Pu 5f": 1.69, "In 5s": 0.048, "In 5p": 0.25}}, "structure": {"cell": {"a": 3.256, "c": 4.898}, "sites": [["Pu", "1a", 0, 0, 0], ["In", "1d", 0.5, 0.5, 0.5]], "relaxed_in": "r²SCAN", "starting_structure": "a calculated one from the Materials Project"}, "ground_state": {"method": "r²SCAN", "program": "our DFT code", "energy_above_hull_meV_per_atom": 5, "magnetic_order": "antiferromagnetic"}, "notes_on_the_results": {"notes": ["Within 1.5 eV of the Fermi level the density of states, per eV and atom and averaged over about 0.1 eV, is highest (3.17) at −1.00 eV. It stays above half of that from −1.68 to −0.03 eV. Within 1.5 eV of the Fermi level it is lowest (0.41) at +1.05 eV."]}, "run_times": {"this_property": ["Our DFT code, r²SCAN single point with density of states (4 atoms, 484 k-points, 2,800-point k-mesh for the density of states, spin-polarised): 6 s on 16 vCPUs (AMD EPYC)."]}}